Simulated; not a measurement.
{"formula": "BaAuBi3", "space_group": "Pmn2_1", "property": "Mössbauer parameters", "of": {"nucleus": "197Au"}, "method": {"name": "r²SCAN+rVV10", "program": "dft", "known_error": "Those of linear gold(I) were 11 to 38% too small, and those of square-planar gold(III) up to 1.9 mm/s off, most of all where the measured one is near zero."}, "notes": ["Spin–orbit coupling is left out, which can move the gradients at and beside Au and Bi. In our tests it moved some heavy elements' by next to nothing, and Bi's in Bi₂Se₃ by over half.", "Where the asymmetry is near 1, the signs and Vzz's axis say little."], "values": {"sites": {"Au": {"isomer_shift_mm_per_s": null, "quadrupole_splitting_mm_per_s": 0.93, "Vzz_1e21_V_per_m2": 7.94, "asymmetry": 0.83, "Vzz_axis": "along a"}}}, "structure": {"cell": {"a": 6.807, "b": 6.961, "c": 6.82}, "sites": [["Ba", "2a", 0, 0.2391, 0], ["Au", "2a", 0, 0.6183, 0.3318], ["Bi", "2a", 0, 0.9052, 0.6233], ["Bi", "4b", 0.2463, 0.2914, 0.4895]], "relaxed_in": "r²SCAN+rVV10", "starting_structure": "a calculated one from the Alexandria database"}, "ground_state": {"method": "r²SCAN+rVV10", "program": "dft", "energy_above_hull_meV_per_atom": 98, "magnetic_order": "none"}, "notes_on_the_results": {"notes": ["The parameters are for atoms at rest. Velocities are for the γ ray of 77.3 keV. The splitting has the sign of eQVzz, for the ground level's tabulated quadrupole moment Q of +547 mb (Stone, IAEA, INDC(NDS)-0833, 2021).", "At Au the isomer shift comes out as +2.35 mm/s.", "By Löwdin's projections in the DFT code, Au's d orbitals hold 9.69 electrons, and dxy + dx²−y² − (dxz + dyz)/2 − dz² is +0.02, with z along the axis of Vzz. These counts move charge from anions to cations, so they compare only between sites with like neighbours, and to about 0.03 electron. A positive imbalance makes Vzz more positive, but uneven p orbitals, which aren't counted, often outweigh it.", "The isomer shift is against a source in Pt, from the density at the nucleus by a straight line that is fitted to the measured shifts of 12 sites. It misses those by nearly a fifth of their range, so the shift isn't given as a value."]}, "run_times": {"this_property": ["r²SCAN+rVV10 single point with electric field gradients (10 atoms, 1,152 k-points): 2.6 min on 4 vCPUs (Intel Xeon).", "r²SCAN+rVV10 single point with electric field gradients on a coarser k-mesh as a check (10 atoms, 588 k-points): 2.5 min on 4 vCPUs (Intel Xeon).", "r²SCAN+rVV10 single point (10 atoms, 250 k-points): 22 s on 16 vCPUs (AMD EPYC).", "Together these used 27 vCPU-minutes."]}}